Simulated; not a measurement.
{"material": "amorphous Zr₈₈Si₁₂ oxide", "family": "amorphous high-κ oxides", "design": {"base": "Zr", "second": "Si", "second_percent": 12, "third": null, "third_percent": 0, "fourth": null, "fourth_percent": 0, "nitrogen": 0}, "nominal_atomic_percent": {"O": 66.67, "Si": 4.0, "Zr": 29.33}, "method": "One cell of this glass, which learned potentials quenched from the melt and DFT then relaxed. One cell's values scatter about the glass's. Springs kept the hot anions from pairing. So fast a quench leaves more disorder than a real glass has, and the composition may really crystallise or unmix. VASP then calculated the cells in r²SCAN+rVV10 at one k-point, without spin. A cell counts as relaxed if no force is over 0.15 eV/Å. A learned potential proposes how the ions follow a strain or a field, and directions in which it slides are pinned. That can leave one cell's modulus a fifth too high. The moduli are Voigt's averages, an upper bound. Neighbours are counted within 1.32 times the cation's usual distance to its three nearest anions, and their means are over the cations. The mean bond length averages each kind of bond's median. The formation energy is from the elements' crystals and molecules, whose runs had their own cutoff and k-meshes, with no correction. The electrons' responses are plain r²SCAN's. The spectrum is of independent electrons on a finer mesh, with the empty bands raised by HSE06's shift. Tauc's line is fitted where α is 30,000 to 200,000 per cm, and no gap is given where it ends well below the cells' lowest transitions. The index is at 633 nm, from ε∞ in a finite field, with that spectrum's dispersion.", "check_against_measurements": {"summary": "Against measurements on dense films and bulk glasses of oxides and oxynitrides, this method's mean error, and its root-mean-square error in a change, were: density 1% low and 5% (45 cases); Young's modulus 18% low and 21% (29 cases); index 1% high and 3% (34 cases); dielectric constant κ 3% low and 37% (76 cases); Tauc gap 13% low and 23% (31 cases, and 1 with no value). Over amorphous materials of all sorts, they were 1% high and 2% for 50 bond lengths, and 1% high and 13% for 53 coordination numbers. No formation energy or thermal conductivity was compared.", "properties": {"density": {"bar": "met", "least_change_taken_as_resolved": "12%"}, "Young's modulus": {"bar": "missed, with an error in a change of 21% (23% among films), against a bar of 11% and 64% for predicting no change", "least_change_taken_as_resolved": "26%"}, "refractive index": {"bar": "missed, with an error in a change of 4.1% among films, against a bar of 3.5% and 19% for predicting no change", "least_change_taken_as_resolved": "7%"}, "dielectric constant κ": {"bar": "missed, with an error in a change of 37% (45% among films), against a bar of 15% and 90% for predicting no change", "least_change_taken_as_resolved": "57%"}, "Tauc gap": {"bar": "missed, with an error in a change of 23%, against a bar of 9% and 39% for predicting no change", "least_change_taken_as_resolved": "26%"}, "mean bond length": {"bar": "missed, with an error in a change of 2.7% among films, against a bar of 2% and 22% for predicting no change", "least_change_taken_as_resolved": "4%"}, "mean coordination number": {"bar": "missed, with an error in a change of 13% (15% among films), against a bar of 10% and 69% for predicting no change", "least_change_taken_as_resolved": "17%"}}}, "known_limit": "In the comparison with measurements, five of nine films with much La or Zr had a calculated κ of 1.6 to 1.8 times the measured one, though two of LaLuO₃ had a third too little. So a rise in κ that comes from adding either may not be real.", "atoms_in_the_cell": {"O": 66, "Si": 4, "Zr": 29}, "density_g_per_cm3": 4.978, "youngs_modulus_gpa": 113.347, "mean_coordination": 6.03, "mean_bond_length_angstrom": 2.088, "formation_energy_ev_per_atom": -3.568, "static_dielectric_constant": 19.076, "refractive_index": 2.078, "tauc_gap_ev": 5.287, "bulk_modulus_gpa": 113.539, "shear_modulus_gpa": 42.496, "electronic_dielectric_constant": 4.181, "hse06_gap_between_levels_at_gamma_ev": 5.344, "failures": [], "structure_from_the_learned_potential": {"cubic_cell_side_angstrom": 10.832, "positions_angstrom": {"O": [[6.285, 0.888, 2.345], [9.721, 0.031, 6.026], [9.739, 4.619, 6.359], [8.116, 3.623, 2.882], [10.304, 4.561, 3.921], [0.919, 5.488, 1.996], [1.357, 2.604, 1.003], [3.986, 1.752, 0.808], [5.904, 3.465, 1.741], [5.835, 10.292, 7.376], [6.806, 2.926, 9.928], [5.916, 7.615, 7.821], [1.226, 7.225, 0.004], [0.954, 7.494, 7.927], [7.798, 8.792, 5.579], [3.722, 7.661, 0.082], [1.935, 2.574, 8.883], [9.792, 9.712, 2.677], [3.464, 0.522, 7.301], [8.15, 2.704, 5.319], [3.173, 4.698, 0.263], [9.284, 6.22, 9.524], [9.381, 7.233, 6.993], [1.552, 4.927, 7.233], [9.051, 6.717, 4.479], [4.57, 10.326, 3.886], [9.558, 7.086, 1.835], [2.619, 2.735, 6.082], [7.218, 0.178, 10.68], [8.828, 9.665, 8.085], [1.705, 3.222, 3.501], [7.103, 4.177, 7.592], [1.59, 10.058, 0.004], [1.125, 10.039, 8.071], [1.574, 10.439, 2.877], [5.06, 1.09, 9.23], [9.998, 3.976, 0.619], [7.105, 6.206, 5.85], [1.615, 7.82, 2.72], [7.792, 1.346, 7.856], [6.998, 8.161, 0.025], [4.253, 5.96, 5.782], [5.494, 1.923, 5.968], [2.931, 8.504, 5.673], [0.164, 8.693, 5.028], [6.97, 0.299, 4.579], [6.811, 9.118, 2.744], [6.13, 4.244, 4.608], [9.519, 3.769, 8.755], [10.367, 1.373, 2.943], [1.411, 6.054, 4.97], [10.025, 1.262, 0.162], [0.164, 2.33, 6.102], [9.617, 9.536, 0.094], [3.52, 6.393, 8.366], [10.417, 1.412, 8.474], [4.297, 2.319, 3.613], [4.104, 7.603, 3.023], [4.496, 3.903, 8.066], [1.787, 0.283, 5.337], [6.775, 5.899, 2.845], [4.034, 9.383, 9.091], [6.002, 5.74, 9.492], [0.806, 4.898, 9.658], [3.729, 5.071, 2.756], [7.779, 5.171, 0.683]], "Si": [[6.136, 10.42, 3.346], [8.287, 7.319, 5.784], [7.093, 4.559, 1.964], [4.562, 10.674, 8.277]], "Zr": [[0.173, 10.674, 1.295], [5.466, 7.713, 9.756], [6.387, 2.376, 3.976], [2.099, 8.644, 9.672], [5.911, 2.488, 7.904], [3.196, 3.174, 1.882], [1.132, 3.976, 5.322], [10.513, 5.67, 7.961], [9.249, 2.61, 7.059], [10.512, 9.058, 7.025], [2.778, 6.556, 1.51], [10.471, 5.985, 0.374], [7.745, 4.699, 9.614], [10.73, 3.244, 2.39], [10.805, 10.707, 4.291], [2.53, 6.818, 6.575], [2.829, 4.524, 9.097], [8.851, 0.145, 9.65], [1.435, 1.178, 7.37], [2.858, 9.093, 3.802], [5.036, 5.976, 3.892], [5.594, 5.734, 7.377], [0.086, 6.77, 3.559], [8.273, 4.685, 4.743], [0.205, 2.802, 10.023], [8.308, 8.654, 1.457], [5.893, 1.646, 0.406], [3.644, 1.32, 5.209], [7.576, 10.525, 6.495]]}}, "structure_relaxed_by_dft": {"cubic_cell_side_angstrom": 10.835, "positions_angstrom": {"O": [[6.274, 0.885, 2.345], [9.726, 0.052, 6.04], [9.733, 4.619, 6.367], [8.115, 3.611, 2.885], [10.304, 4.568, 3.927], [0.914, 5.476, 1.999], [1.345, 2.591, 0.997], [3.978, 1.739, 0.824], [5.908, 3.46, 1.742], [5.833, 10.304, 7.377], [6.801, 2.928, 9.931], [5.917, 7.619, 7.821], [1.232, 7.226, 0.001], [0.951, 7.491, 7.925], [7.797, 8.799, 5.597], [3.732, 7.655, 0.08], [1.933, 2.583, 8.875], [9.801, 9.724, 2.676], [3.457, 0.534, 7.317], [8.149, 2.701, 5.324], [3.161, 4.698, 0.26], [9.294, 6.219, 9.53], [9.386, 7.232, 6.997], [1.558, 4.934, 7.236], [9.05, 6.722, 4.486], [4.575, 10.321, 3.893], [9.574, 7.086, 1.837], [2.632, 2.759, 6.076], [7.217, 0.177, 10.693], [8.827, 9.675, 8.086], [1.706, 3.228, 3.495], [7.11, 4.168, 7.592], [1.594, 10.061, 0.008], [1.125, 10.033, 8.072], [1.574, 10.444, 2.883], [5.062, 1.089, 9.242], [9.986, 3.975, 0.611], [7.11, 6.204, 5.862], [1.61, 7.823, 2.717], [7.795, 1.35, 7.863], [7.023, 8.153, 0.027], [4.255, 5.958, 5.785], [5.506, 1.911, 5.97], [2.93, 8.512, 5.671], [0.152, 8.705, 5.028], [6.98, 0.295, 4.574], [6.82, 9.113, 2.748], [6.126, 4.244, 4.615], [9.524, 3.765, 8.758], [10.379, 1.381, 2.947], [1.415, 6.056, 4.964], [10.01, 1.276, 0.162], [0.175, 2.338, 6.105], [9.629, 9.551, 0.09], [3.522, 6.398, 8.365], [10.421, 1.403, 8.481], [4.299, 2.318, 3.615], [4.102, 7.599, 3.016], [4.505, 3.909, 8.068], [1.783, 0.296, 5.346], [6.797, 5.888, 2.872], [4.034, 9.386, 9.095], [6.007, 5.742, 9.494], [0.808, 4.9, 9.666], [3.741, 5.073, 2.746], [7.778, 5.179, 0.685]], "Si": [[6.14, 10.417, 3.345], [8.287, 7.323, 5.791], [7.097, 4.557, 1.965], [4.56, 10.68, 8.284]], "Zr": [[0.181, 10.697, 1.294], [5.477, 7.71, 9.766], [6.395, 2.377, 3.978], [2.102, 8.648, 9.67], [5.915, 2.489, 7.908], [3.191, 3.175, 1.887], [1.141, 3.982, 5.322], [10.52, 5.67, 7.967], [9.258, 2.607, 7.053], [10.504, 9.057, 7.035], [2.78, 6.554, 1.504], [10.486, 5.983, 0.371], [7.754, 4.69, 9.621], [10.726, 3.255, 2.383], [10.806, 10.722, 4.296], [2.527, 6.824, 6.565], [2.834, 4.531, 9.091], [8.85, 0.154, 9.654], [1.431, 1.173, 7.377], [2.863, 9.097, 3.794], [5.038, 5.982, 3.895], [5.598, 5.74, 7.379], [0.08, 6.78, 3.557], [8.277, 4.687, 4.744], [0.206, 2.802, 10.025], [8.329, 8.664, 1.459], [5.887, 1.639, 0.407], [3.641, 1.328, 5.214], [7.575, 10.546, 6.491]]}}, "run_times": ["melt and quench on the learned potential PET-MAD-S 1.6 (with VASP's single points, to correct its pressure), 6 runs (99 atoms): 5,197 to 5,425 s each on 4 vCPUs (AMD EPYC).", "r²SCAN+rVV10 relaxation in VASP, 6 runs (99 atoms): 520 to 819 s each on 16 vCPUs (AMD EPYC, Intel Xeon).", "r²SCAN response to a field in VASP, 4 runs (99 atoms): 1,145 to 1,994 s each on 16 vCPUs (AMD EPYC, Intel Xeon).", "r²SCAN+rVV10 force constants in VASP, 4 runs (99 atoms): 481 to 599 s each on 16 vCPUs (AMD EPYC, Intel Xeon).", "r²SCAN+rVV10 elastic constants in VASP, 6 runs (99 atoms): 907 to 1,068 s each on 16 vCPUs (AMD EPYC, Intel Xeon).", "HSE06 levels in VASP, 4 runs (99 atoms): 164 to 330 s each on 16 vCPUs (AMD EPYC, Intel Xeon).", "r²SCAN optical spectrum in VASP, 4 runs (99 atoms): 548 to 1,098 s each on 16 vCPUs (AMD EPYC, Intel Xeon)."]}